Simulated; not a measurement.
{"formula": "HfFe4P2", "space_group": "P4_2/mnm", "property": "magnetocrystalline anisotropy and orbital moments", "method": {"name": "r²SCAN with spin–orbit coupling, in the projected form, by second variation, summed by tetrahedra, without the spins' canting", "program": "dft", "known_error": "On 20 ferromagnetic metals in our tests, given their measured structures and orders, it had the measured easy direction for 16 and the anisotropy constant within a factor of two for 10, but another order can reverse its sign. r²SCAN has no unique form for spins that can tilt. On 60 random magnets with small cells, in the DFT code but with smearing, older PAW data and coarser k-meshes, the spin–orbit part in its multicollinear form, which we trust less, differed from the projected form's by a median of 21%, and had the other sign for 6."}, "notes": ["The anisotropy field is 2K/M, the magnetic hardness is √(K/μ₀M²), and the bound on the energy product is for a coercivity as large as that field.", "With so heavy an element, second variation can be a third off a self-consistent result.", "The anisotropy is for 0 K, and includes the dipolar energy. We haven't tested the orbital moments against measurements.", "The remaining notes are on the crystal's structure and ground state.", "r²SCAN puts the magnetic metals Cr, Fe and Co too low in energy beside many of their compounds, so one that has been made can seem unstable, most of all where that element is among its competing phases.", "r²SCAN can give a metal moments that are too large, or that the real one lacks, and can choose the wrong order."], "structure": {"cell": {"a": 6.994, "c": 3.621}, "sites": [["Hf", "2a", 0, 0, 0], ["Fe", "8i", 0.1609, 0.5897, 0], ["P", "4f", 0.2899, 0.2899, 0]], "relaxed_in": "r²SCAN", "starting_structure": "a calculated one, made by putting other elements into a structure from the Materials Project or the Crystallography Open Database and relaxing it with the learned potential PET-OMat"}, "values": {"anisotropy_constant_MJ_per_m3": 0.68, "anisotropy_energy_meV_per_magnetic_atom": 0.094, "easy_axis": "c", "direction_is_clear_of_the_k_point_error": true, "anisotropy_field_T": 1.4, "magnetic_hardness_parameter": 0.76, "bound_on_the_energy_product_kJ_per_m3": 294, "spin_magnetisation_T": 1.22, "orbital_moments_μB": {"spins along c": {"Hf": -0.026, "Fe": 0.072}, "spins along a": {"Hf": -0.012, "Fe": 0.061}}}, "ground_state": {"method": "r²SCAN", "program": "dft", "energy_above_hull_meV_per_atom": 7, "magnetic_order": "ferromagnetic"}, "notes_on_the_results": {"notes": ["Spin–orbit coupling is added to the collinear state by second variation. In r²SCAN the spin moments within atomic spheres are Hf −0.12, Fe 2.43 μB.", "The easy axis is c. Spins at right angles to it, along a, cost 0.094 meV per magnetic atom more, so K = 0.68 MJ/m³, to within about 0.03 from the k-points and how they are summed.", "In meV per magnetic atom, the energy along a less that along c is made of +0.086 from spin–orbit coupling in second variation with smearing, −0.002 from removing the smearing and +0.010 from the dipolar fields between the atoms (without a sample's shape). Half the change in each element's spin–orbit energy is Hf −0.061, Fe +0.141, P +0.007. That splits what two elements cause together equally between them, and would add up to the first part if second order were exact.", "Orbital moments are means over a site's atoms, projected on orthogonalised (Löwdin) atomic orbitals, in second variation, and positive where parallel to the atom's spin.", "The dipolar part is summed over the spin density of the run without spin–orbit coupling. It leaves out each atom's field on itself, taking an atom to be all the points that lie nearest to it. With touching spheres as the atoms, it would be +0.011 meV per magnetic atom, in place of +0.010.", "In its projected form, r²SCAN sees the spin density only along the direction that is being tested, so a tilt of the spins away from that direction has no exchange field. Symmetry lets the spins cant when they lie along some of these directions. The projected form leaves out the energy of that canting, which can exceed the whole anisotropy, and reverse its sign.", "The finest k-mesh has 2,000 points. The directions' energies are summed on it by tetrahedra, which have no smearing but converge more slowly with the k-mesh. The density, the spin and orbital moments and the elements' shares have a Gaussian smearing of 0.1 eV. The PAW data and the cutoff, of 561 eV, are the defaults of the DFT code."]}, "run_times": {"this_property": ["r²SCAN single point (14 atoms, 250 k-points, spin-polarised): 66 s on 4 vCPUs (Intel Xeon).", "NumPy and SciPy, dipolar sum over the spin density: 14 s on 4 vCPUs (Intel Xeon).", "r²SCAN single point with force-theorem magnetic anisotropy, continued from the converged state (14 atoms, 250 k-points, 2,000-point k-mesh for the non-self-consistent bands, spin-polarised): 8.9 min on 4 vCPUs (Intel Xeon).", "Together these used 41 vCPU-minutes."]}}